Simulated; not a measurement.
{"formula": "Fr2PbI2Cl2", "space_group": "I4/mmm", "property": "refractive index and optical absorption", "method": {"name": "r²SCAN with spin–orbit coupling, by independent particles, with the shift that would give HSE06's gap without the coupling, and without excitons, local fields or phonons", "program": "dft", "known_error": "In our tests it missed 15 measured gaps of compounds of Tl, Pb or Bi by 0.4 eV on average, mostly too low, and eight refractive indices were 4% too high."}, "notes": ["Each transition is smeared by 0.1 eV, which limits how well an onset is placed.", "If this is a halide perovskite, its gap with the coupling is far too narrow: in our tests by 0.5 eV with germanium, and in static cubic cells by 1.1 to 2.1 with tin and 1.5 with lead.", "The remaining notes are on the crystal's structure and ground state.", "Nearly all the compounds of Fr from which the hull is built are copies of like elements' compounds, so a missing competing phase is likelier than usual.", "Without spin–orbit coupling, the gap in r²SCAN+rVV10 of a halide of Tl or Pb is typically about 10% too narrow.", "With spin–orbit coupling a gap in r²SCAN+rVV10 is usually too narrow, so it needn't be nearer the real one than the gap without."], "structure": {"cell": {"a": 5.673, "c": 19.113}, "sites": [["Fr", "4e", 0, 0, 0.3707], ["Pb", "2a", 0, 0, 0], ["I", "4e", 0, 0, 0.1677], ["Cl", "4c", 0, 0.5, 0]], "relaxed_in": "r²SCAN+rVV10", "starting_structure": "a guess, made by putting other elements into another crystal's structure, with its cell estimated from like compounds, by learned potentials and a fit to DFT's volumes"}, "values": {"refractive_index_at_long_wavelengths": 1.98, "electronic_permittivity": 3.93, "refractive_index_at_589_nm": 2.17, "refractive_index_at_589_nm_by_polarisation": {"across c": 2.12, "along c": 2.26}, "birefringence_at_long_wavelengths": 0.139, "birefringence_at_589_nm": 0.141, "abbe_number": null, "onset_of_direct_absorption_at_1_per_μm_eV": 2.22, "onset_above_band_gap_eV": 0.0, "onset_of_direct_absorption_at_10_per_μm_eV": 3.38, "direct_absorption_at_589_nm_per_μm": 0, "efficiency_of_an_ideal_solar_cell_0.5_μm_thick_by_direct_absorption_percent": 17.5}, "ground_state": {"method": "r²SCAN+rVV10", "program": "dft", "energy_above_hull_meV_per_atom": 0, "magnetic_order": "none"}, "notes_on_the_results": {"notes": ["Every transition is moved up by 0.34 eV, which without the coupling would make the least direct gap 3.13 eV, as in HSE06. The coupling narrows r²SCAN's least direct gap by 0.90 eV, to 1.88 eV, which the shift makes 2.22 eV. It narrows r²SCAN's band gap by 0.90 eV, and the same change turns the 3.13 eV in HSE06 into 2.22 eV.", "The polarisations' onsets lie close together: their spread, from where one reaches 1 per μm to where all do, is 0.04 eV.", "Up to 9 eV, the mean ε₂, smoothed by 0.1 eV, has peaks of 3.8 at 4.9 eV and 3.6 at 7.1 eV.", "The mean index rises by 0.0339 from 656 to 486 nm, for an Abbe number of 34.5, which doesn't count, since the crystal absorbs at or near those wavelengths.", "Sunlight (AM1.5G) offers 10.2 mA/cm² above the band gap of 2.22 eV, of which a film 500 nm thick on a mirror, with no reflection at its front, absorbs 9.9. With only the radiative loss of a perfect absorber with that gap, a film's efficiency would be 17.5%.", "Without the coupling, by the same functional and shift, absorption would reach 1 per μm at 3.13 eV, which is at its band gap of 3.13 eV; the spread between polarisations would be 0.72 eV; the index at 589 nm would be 2.02; the Abbe number would be 13.6; a film's efficiency would be 3.2%."]}, "run_times": {"this_property": ["r²SCAN single point, 2 runs (7 atoms): 16 s (32 k-points) and 26 s (147 k-points) on 4 vCPUs (Intel Xeon).", "r²SCAN single point with band energies, 2 runs (7 atoms, 32 k-points): 10 s (bands at 14 k-points) and 17 s (bands at 41 k-points) on 4 vCPUs (Intel Xeon).", "HSE06 single point with band energies (7 atoms, 32 k-points, bands at 2 k-points): 15 s on 16 vCPUs (Intel Xeon).", "r²SCAN+SOC single point with band energies (7 atoms, 32 k-points, with a search for the band edges over many further k-points): 72 s on 16 vCPUs (Intel Xeon).", "r²SCAN+SOC single point with independent-particle optics (7 atoms, 64 k-points, 4,096-point k-mesh for the optics, 102 empty bands): 71 min on 16 vCPUs (Intel Xeon).", "r²SCAN single point with independent-particle optics (7 atoms, 64 k-points, 4,096-point k-mesh for the optics, 51 empty bands): 68 s on 16 vCPUs (AMD EPYC).", "r²SCAN single point with independent-particle optics (7 atoms, 75 k-points, 51 empty bands, k·p interpolation between the k-points): 2.1 min on 4 vCPUs (Intel Xeon).", "Together these used 20 vCPU-hours."]}}